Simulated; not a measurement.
{"formula": "Fr2RbNbF6", "space_group": "Fm-3m", "property": "band gap", "method": {"name": "HSE06, without phonons or spin–orbit coupling", "program": "dft", "known_error": "In our one test on a magnet of a 4d or 5d metal HSE06's gap was about 2 eV wider than the measured one, and in 44 magnetic insulators of 3d metals it missed by 0.7 eV on average."}, "notes": ["Whether the gap is direct is judged in the zone of the magnetic cell, which is twice as large as the crystal's primitive cell and folds its bands.", "Spin–orbit coupling, which is left out, may change this gap.", "The remaining notes are on the crystal's structure and ground state.", "Nearly all the compounds of Fr from which the hull is built are copies of like elements' compounds, so a missing competing phase is likelier than usual.", "r²SCAN can choose the wrong magnetic order, or give one to a crystal that really has none."], "caution": "The crystal's structure or ground state is in some doubt; see the notes after the results.", "values": {"band_gap_eV": 2.19, "gap_type": "indirect, but nearly direct", "least_direct_gap_eV": 2.21, "band_gap_with_spin_orbit_eV": null}, "structure": {"cell": {"a": 9.533}, "sites": [["Fr", "8c", 0.25, 0.25, 0.25], ["Rb", "4a", 0, 0, 0], ["Nb", "4b", 0.5, 0.5, 0.5], ["F", "24e", 0.2809, 0, 0]], "relaxed_in": "r²SCAN", "starting_structure": "a guess, made by putting other elements into another crystal's structure, with its cell estimated from like compounds, by learned potentials and a fit to DFT's volumes"}, "ground_state": {"method": "r²SCAN", "program": "dft", "energy_above_hull_meV_per_atom": 16, "band_gap_eV": 0.8, "band_gap_with_spin_orbit_eV": 0.8, "magnetic_order": "antiferromagnetic", "kind_of_order_is_decided_in_this_method": false}, "notes_on_the_results": {"notes": ["HSE06 with spin–orbit coupling isn't set up here for magnets. The change that the coupling makes in r²SCAN would leave a gap of 2.19 eV, but what it does to this partly filled shell there needn't hold in HSE06.", "The remaining notes are on the crystal's structure and ground state.", "The magnetic order is undecided, since the lowest states are too close to rank with confidence.", "A distortion to a lower symmetry strains the crystal by up to 1.3% and shifts atoms by up to 0.03 Å, which is averaged out in the structure that is given."]}, "run_times": {"this_property": ["HSE06 single point with band energies (20 atoms, 8 k-points, bands at 3 k-points, spin-polarised): 15 s on 32 vCPUs (Intel Xeon)."]}}